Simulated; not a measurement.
{"material": "amorphous SiO₂/largely crystalline HfO₂ with an oxide layer of 75% Y and 25% Nb", "family": "dipole layers between amorphous silica and largely crystalline hafnia", "design": {"dopant": "Nb", "codopant": "Y", "share": 75}, "added_cations_1e14_per_cm2": {"Nb": 1.81, "Y": 5.44}, "method": "Learned potentials made this structure. NEP89 quenched the two films, and PET-MAD relaxed them, and then, with every mass set to 25 u, melted the middle of the stack at 5000 K, held it at 3200 K for 4.5 ps, cooled it to 1400 K in 9 ps and then to 100 K, and relaxed it. r²SCAN at 500 eV (PAW, Γ point, dipole correction) then relaxed it for up to 12 steps, towards 0.12 eV/Å. Atoms tagged 0 stayed where the potentials put them, and those tagged 2 moved as one body. The undoped stacks' and crystalline oxides' values were calculated beforehand in the DFT code, with the same PAW files. A threshold shift is the vacuum step of a blank, which is the same stack with a layer of HfO₂, less this stack's.", "check_against_measurements": "This method missed its check: for six elements, differences between mean shifts were 0.32 V off, where 0.25 was allowed and predicting no change gives 0.44. That supports a large change's direction, and not its size. The other quantities are unchecked. No measured shift was compared for Nb. Measured with Y alone, in other stacks: −0.14 V for 0.1 nm of its oxide, and −0.22 V for 0.7 nm (Zheng et al., IEEE Transactions on Electron Devices, 2022).", "limits": "There is no silicon channel, gate metal or fixed charge, and the layer was put at the interface by hand. The potentials have no explicit long-range electrostatics. PET-MAD's energies favour large dipoles more than r²SCAN's do, so it probably exaggerates differences between layers. The slab's free faces can set its gap. The melt's height is fixed by an assumed volume for each oxide, which the added thickness mostly repeats.", "note": "This is one small glass. Its step scatters from glass to glass by 0.6 to 1.2 V, depending on the layer, so only the mean of many is a prediction. A state's shares are as the DFT code divides it among the atoms, and another division would give other shares.", "zero_of_the_shifts": "The blank only adds HfO₂ to HfO₂, which should shift nothing, yet its vacuum step lies 0.26 ± 0.05 V from that of the stack with no layer, for an unknown cause. So the zero of these shifts is unsure by about that much, and those from the blank were mostly more negative than the measured ones.", "threshold_shift_of_all_cells_V": {"mean": -0.374, "standard_error": 0.071, "cells": 128, "mean_from_the_stack_with_no_layer": -0.109}, "r2SCAN": {"vacuum_step_hafnia_less_silica_eV": -1.862, "slab_gap_eV": 3.41, "highest_filled_state_shares": {"O": 0.93, "Si": 0.0, "Hf": 0.04, "Y": 0.02, "Nb": 0.01}, "lowest_empty_state_shares": {"O": 0.31, "Si": 0.0, "Hf": 0.04, "Y": 0.03, "Nb": 0.62}, "threshold_shift_V": 0.772, "largest_force_left_eV_per_angstrom": 0.106, "dopants": {"Nb": {"effective_coordination_number": 4.37, "oxygen_bond_angstrom": 1.922, "share_of_its_oxygens_on_Si": 0.22, "share_of_its_oxygens_on_Hf": 0.56}, "Y": {"effective_coordination_number": 5.34, "oxygen_bond_angstrom": 2.287, "share_of_its_oxygens_on_Si": 0.56, "share_of_its_oxygens_on_Hf": 0.44}}, "Si_O_Si_bridges": 40, "oxygens_on_one_Si": 16, "O_O_bonds": 0}, "structure_from_the_learned_potentials": {"cell_angstrom": [10.5, 10.5, 30.0], "elements": "O O O Si O O Si Si O O O O O O Si O O Si Si O O O Si O O Si Si Si Si O O O Si Si O O O O O O O O O Si O Si O O O O O O Si Si Si O Si O Si O Si O O Si O Si Si O O O O O O O Hf Hf O O O Hf O O O Hf O Hf Hf O O O O Hf O Hf O O Hf O Hf O Hf O O Hf O Hf O O O O O O Hf O O O O Hf Hf Hf O O O O O Hf O Hf O O O Hf Hf Hf O O Hf O Hf O O O O O O O Y O O Y O O Y Nb Y O O Y O O O O O O Nb Y", "tags": "0101010001001100011110011111000000101000011100110011001110000000111100112121111221111222211111112111122221221222211122112221111212112112212211211111111111111111111111", "positions_angstrom": [[1.491, 1.993, 9.11], [2.619, 3.66, 10.791], [9.067, 2.102, 5.604], [0.342, 0.753, 16.045], [9.126, 8.83, 7.762], [3.061, 3.617, 13.499], [10.117, 4.784, 8.486], [3.852, 3.66, 6.773], [1.049, 8.034, 7.829], [4.665, 9.171, 10.428], [8.272, 7.332, 5.762], [5.706, 0.946, 8.331], [7.299, 2.23, 10.011], [0.327, 10.144, 9.251], [5.2, 6.271, 7.388], [8.322, 10.027, 5.567], [3.523, 3.583, 8.333], [1.015, 0.744, 10.209], [2.279, 4.202, 12.255], [0.658, 4.289, 12.508], [0.916, 7.345, 12.314], [2.605, 4.09, 5.861], [10.39, 8.672, 8.764], [2.326, 10.45, 10.898], [9.226, 6.027, 11.93], [7.37, 2.509, 11.594], [6.53, 7.547, 14.055], [9.8, 4.554, 11.62], [1.323, 4.971, 6.235], [8.034, 4.657, 5.958], [4.728, 7.453, 6.382], [4.507, 6.543, 8.835], [7.152, 0.854, 9.082], [3.943, 8.838, 6.678], [2.733, 7.54, 10.483], [4.949, 4.838, 6.683], [10.171, 4.58, 10.059], [9.481, 3.463, 7.782], [6.614, 1.457, 5.885], [8.233, 0.871, 7.863], [0.058, 4.29, 5.496], [7.321, 10.075, 9.996], [4.85, 0.37, 12.221], [3.931, 7.97, 9.505], [1.112, 4.947, 7.864], [1.286, 8.006, 6.216], [0.136, 1.208, 11.468], [3.991, 1.574, 10.044], [4.82, 10.1, 6.251], [6.773, 6.34, 7.649], [6.141, 3.306, 12.28], [9.982, 7.849, 10.128], [9.26, 3.594, 6.165], [5.319, 1.043, 6.741], [2.918, 2.691, 9.528], [1.726, 0.43, 16.797], [3.933, 0.186, 10.914], [9.29, 6.03, 7.846], [9.034, 8.709, 6.137], [0.013, 8.662, 5.488], [8.076, 6.075, 6.765], [2.578, 8.879, 5.828], [1.52, 6.485, 5.739], [8.101, 0.973, 6.24], [9.22, 8.509, 12.781], [2.499, 7.29, 12.06], [9.908, 7.502, 11.713], [2.985, 5.725, 12.262], [3.565, 8.89, 8.257], [4.25, 2.17, 6.345], [3.32, 8.078, 13.185], [8.763, 3.363, 12.02], [6.839, 5.379, 23.806], [7.9, 1.529, 18.795], [4.126, 5.616, 23.906], [4.017, 5.443, 20.222], [4.052, 4.523, 18.48], [2.317, 4.009, 20.483], [1.444, 7.454, 18.461], [4.243, 1.713, 23.945], [8.15, 0.264, 23.948], [4.582, 0.864, 15.602], [5.962, 3.638, 20.409], [2.01, 8.62, 19.977], [1.448, 7.837, 15.096], [6.908, 7.306, 23.119], [1.344, 3.572, 22.336], [5.205, 7.329, 24.338], [10.424, 3.496, 23.925], [3.466, 9.412, 18.927], [8.964, 8.236, 16.579], [9.793, 1.007, 19.922], [9.206, 6.376, 18.775], [5.29, 9.088, 19.741], [8.383, 1.275, 21.534], [4.775, 7.145, 19.855], [9.501, 9.086, 23.741], [9.277, 9.594, 19.405], [2.307, 3.038, 18.566], [2.373, 6.587, 20.798], [8.743, 7.827, 20.283], [7.967, 8.064, 24.512], [8.254, 6.189, 21.974], [9.117, 5.116, 23.499], [5.634, 1.962, 22.512], [3.739, 0.187, 17.145], [2.657, 2.122, 22.863], [4.837, 5.403, 22.091], [1.036, 10.331, 20.44], [2.272, 5.028, 23.342], [2.921, 0.005, 24.105], [8.426, 9.02, 22.03], [6.328, 3.884, 22.357], [3.871, 1.671, 18.777], [5.735, 10.352, 18.068], [3.845, 8.763, 16.309], [10.2, 6.776, 23.985], [4.116, 8.943, 23.575], [9.923, 8.009, 14.835], [8.452, 6.106, 16.695], [4.574, 3.663, 24.42], [5.434, 0.024, 24.065], [7.962, 3.303, 23.404], [0.156, 7.502, 20.75], [3.183, 9.357, 21.729], [0.638, 5.945, 19.311], [1.128, 4.643, 17.895], [9.328, 1.808, 23.282], [6.125, 2.898, 17.406], [0.149, 0.358, 23.892], [5.189, 6.787, 14.653], [5.858, 1.931, 19.226], [6.77, 0.123, 22.439], [8.113, 2.42, 16.854], [3.272, 5.698, 15.84], [2.82, 7.356, 23.801], [1.63, 0.226, 22.372], [7.072, 8.281, 19.214], [1.236, 6.833, 22.594], [5.741, 8.777, 22.172], [0.292, 1.861, 21.759], [0.048, 5.095, 21.87], [0.778, 8.802, 22.708], [5.944, 0.344, 20.576], [10.141, 6.07, 15.533], [0.298, 2.186, 15.198], [7.899, 9.765, 17.701], [7.768, 1.725, 15.058], [2.944, 3.181, 16.649], [9.598, 1.236, 13.386], [10.353, 10.157, 14.875], [0.535, 2.208, 19.014], [6.595, 9.358, 11.859], [3.276, 7.533, 15.148], [5.06, 5.004, 13.202], [7.82, 6.854, 14.798], [6.362, 7.102, 12.472], [1.351, 4.29, 15.692], [8.865, 4.167, 16.824], [7.566, 1.101, 12.426], [5.382, 3.759, 14.963], [9.546, 0.82, 17.076], [6.322, 5.58, 16.944], [6.591, 9.163, 14.101], [4.902, 4.446, 16.653], [5.754, 1.55, 14.051]]}, "structure_after_r2SCAN": {"cell_angstrom": [10.5, 10.5, 30.0], "elements": "O O O Si O O Si Si O O O O O O Si O O Si Si O O O Si O O Si Si Si Si O O O Si Si O O O O O O O O O Si O Si O O O O O O Si Si Si O Si O Si O Si O O Si O Si Si O O O O O O O Hf Hf O O O Hf O O O Hf O Hf Hf O O O O Hf O Hf O O Hf O Hf O Hf O O Hf O Hf O O O O O O Hf O O O O Hf Hf Hf O O O O O Hf O Hf O O O Hf Hf Hf O O Hf O Hf O O O O O O O Y O O Y O O Y Nb Y O O Y O O O O O O Nb Y", "tags": "0101010001001100011110011111000000101000011100110011001110000000111100112121111221111222211111112111122221221222211122112221111212112112212211211111111111111111111111", "positions_angstrom": [[1.491, 1.993, 9.11], [2.622, 3.636, 10.792], [9.067, 2.102, 5.604], [0.278, 0.732, 15.86], [9.126, 8.83, 7.762], [2.89, 3.647, 13.52], [10.117, 4.784, 8.486], [3.852, 3.66, 6.773], [1.049, 8.034, 7.829], [4.609, 9.149, 10.441], [8.272, 7.332, 5.762], [5.706, 0.946, 8.331], [7.31, 2.277, 9.913], [0.316, 10.137, 9.256], [5.2, 6.271, 7.388], [8.322, 10.027, 5.567], [3.523, 3.583, 8.333], [0.989, 0.762, 10.19], [2.192, 4.2, 12.219], [0.578, 4.306, 12.479], [0.824, 7.392, 12.294], [2.605, 4.09, 5.861], [10.39, 8.672, 8.764], [2.28, 10.464, 10.909], [9.15, 6.045, 11.889], [7.307, 2.567, 11.487], [6.508, 7.496, 13.964], [9.73, 4.576, 11.593], [1.323, 4.971, 6.235], [8.034, 4.657, 5.958], [4.728, 7.453, 6.382], [4.507, 6.543, 8.835], [7.152, 0.854, 9.082], [3.943, 8.838, 6.678], [2.644, 7.539, 10.419], [4.949, 4.838, 6.683], [10.167, 4.592, 10.055], [9.481, 3.463, 7.782], [6.614, 1.457, 5.885], [8.233, 0.871, 7.863], [0.058, 4.29, 5.496], [7.314, 10.082, 9.998], [4.812, 0.373, 12.197], [3.894, 7.957, 9.497], [1.112, 4.947, 7.864], [1.286, 8.006, 6.216], [0.077, 1.266, 11.399], [3.974, 1.545, 10.015], [4.82, 10.1, 6.251], [6.773, 6.34, 7.649], [6.051, 3.386, 12.076], [9.966, 7.795, 10.065], [9.26, 3.594, 6.165], [5.319, 1.043, 6.741], [2.918, 2.678, 9.516], [1.652, 0.402, 16.61], [3.888, 0.17, 10.904], [9.29, 6.03, 7.846], [9.034, 8.709, 6.137], [0.013, 8.662, 5.488], [8.076, 6.075, 6.765], [2.578, 8.879, 5.828], [1.52, 6.485, 5.739], [8.101, 0.973, 6.24], [9.105, 8.557, 12.634], [2.407, 7.302, 11.998], [9.824, 7.515, 11.64], [2.87, 5.732, 12.198], [3.565, 8.89, 8.257], [4.25, 2.17, 6.345], [3.29, 8.078, 13.075], [8.685, 3.397, 11.968], [6.75, 5.374, 23.502], [7.829, 1.533, 18.554], [4.037, 5.611, 23.602], [3.929, 5.462, 19.936], [4.009, 4.504, 18.218], [2.237, 4.033, 20.203], [1.402, 7.414, 18.187], [4.154, 1.708, 23.641], [8.062, 0.259, 23.644], [4.466, 0.854, 15.318], [5.925, 3.648, 20.114], [1.946, 8.618, 19.678], [1.435, 7.88, 14.984], [6.819, 7.301, 22.816], [1.255, 3.567, 22.033], [5.116, 7.324, 24.035], [10.335, 3.491, 23.621], [3.385, 9.469, 18.666], [8.93, 8.199, 16.357], [9.713, 0.991, 19.619], [9.151, 6.34, 18.53], [5.218, 9.108, 19.425], [8.303, 1.259, 21.239], [4.619, 7.184, 19.547], [9.412, 9.081, 23.437], [9.177, 9.582, 19.1], [2.23, 3.041, 18.302], [2.28, 6.578, 20.519], [8.667, 7.828, 19.969], [7.878, 8.059, 24.208], [8.165, 6.184, 21.671], [9.028, 5.111, 23.196], [5.545, 1.958, 22.208], [3.662, 0.243, 16.904], [2.568, 2.117, 22.56], [4.748, 5.398, 21.787], [0.946, 10.319, 20.135], [2.183, 5.023, 23.039], [2.832, 0.0, 23.801], [8.337, 9.014, 21.727], [6.24, 3.879, 22.054], [3.803, 1.686, 18.546], [5.669, 10.397, 17.778], [3.864, 8.778, 16.17], [10.111, 6.771, 23.682], [4.027, 8.938, 23.271], [9.925, 8.002, 14.656], [8.464, 6.069, 16.484], [4.485, 3.658, 24.116], [5.346, 0.018, 23.762], [7.873, 3.298, 23.1], [0.073, 7.514, 20.449], [3.089, 9.342, 21.434], [0.59, 5.914, 19.061], [1.087, 4.64, 17.632], [9.239, 1.803, 22.978], [6.083, 2.906, 17.137], [0.06, 0.353, 23.589], [5.149, 6.775, 14.555], [5.786, 1.943, 18.939], [6.682, 0.118, 22.136], [8.077, 2.426, 16.66], [3.244, 5.704, 15.731], [2.731, 7.351, 23.497], [1.541, 0.221, 22.068], [6.985, 8.272, 18.889], [1.147, 6.828, 22.29], [5.652, 8.772, 21.868], [0.209, 1.859, 21.457], [-0.046, 5.087, 21.552], [0.689, 8.797, 22.404], [5.856, 0.347, 20.283], [10.155, 6.069, 15.311], [0.227, 2.16, 15.02], [7.808, 9.754, 17.374], [7.7, 1.693, 14.897], [2.878, 3.108, 16.413], [9.494, 1.227, 13.271], [10.301, 10.142, 14.693], [0.449, 2.222, 18.744], [6.561, 9.382, 11.844], [3.245, 7.549, 15.045], [5.048, 5.125, 12.965], [7.782, 6.729, 14.615], [6.28, 7.084, 12.372], [1.344, 4.236, 15.408], [8.867, 4.144, 16.58], [7.452, 1.164, 12.318], [5.352, 3.868, 14.724], [9.485, 0.788, 16.889], [6.319, 5.598, 16.79], [6.627, 9.094, 14.068], [4.874, 4.548, 16.426], [5.67, 1.705, 13.912]]}, "run_times": ["melt and quench of 2 cells with the learned potential PET-MAD, 64 runs (166 atoms): 2,129 to 5,341 s each on 4 vCPUs (AMD EPYC, Intel Xeon).", "r²SCAN relaxation, 128 runs (166 atoms): 112 to 781 s each on 16 vCPUs (AMD EPYC, Intel Xeon).", "HSE06 single point, 4 runs (166 atoms): 390 to 720 s each on 16 vCPUs (AMD EPYC, Intel Xeon)."]}